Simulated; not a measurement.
{"formula": "RbTlSiS3", "space_group": "C2/m", "property": "orbital make-up of the electronic states", "method": {"name": "r²SCAN+rVV10, with Löwdin's projections of the states", "program": "our DFT code", "known_error": "In our tests on 61 crystals, our DFT code and VASP agreed within 0.05 eV on a centre and 1 point on a share nine times in ten, but another choice of orbitals often changes a share by 10 to 60% of itself, and typically moves a centre by 0.1 eV, or by 0.3 for an early metal's d and 0.7 for a metal's p."}, "notes": ["Our DFT code projects the states on free atoms' orbitals, made orthogonal by Löwdin's method, and our own script averages over energy, so counts and shares are approximate.", "A shell's centre is the mean energy of the middle 80% of its filled states, over all its element's atoms, and its marks are the means around their 10% and 90% points. Its count includes its share of the bonds, so a formally empty shell has one too.", "Energies are from the valence-band top, and states are counted down to −17 eV. A shell may have gaps between its marks, so its centre is a mean and needn't be a level. Weight in a distant band can pull a mark far out, and the centre too.", "The shares of the highest filled and the lowest empty state are means over any states that are degenerate with them. Those within 0.3 eV can differ, since a flatter band nearby can outweigh that state.", "The rest of the states lies in shells that aren't named, such as most elements' outer s, or in no orbital, as between the atoms. Most metals' empty p shells aren't projected on, so their neighbours' counts and shares take in part of that weight.", "These states are calculated without spin–orbit coupling, which would split Rb 4p and Tl 6p.", "The remaining notes are on the crystal's structure and ground state.", "The gap in r²SCAN+rVV10 is typically 20 to 30% too narrow, by our tests."], "values": {"filled_shells": {"Rb 4p": {"electrons_per_atom": 6.0, "centre_eV": -10.22, "lower_mark_eV": -10.4, "upper_mark_eV": -10.1}, "Tl 6s": {"electrons_per_atom": 1.9, "centre_eV": -3.74, "lower_mark_eV": -5.5, "upper_mark_eV": -0.5}, "Tl 6p": {"electrons_per_atom": 0.9, "centre_eV": null, "lower_mark_eV": null, "upper_mark_eV": -0.6}, "Si 3p": {"electrons_per_atom": 2.2, "centre_eV": null, "lower_mark_eV": null, "upper_mark_eV": -2.6}, "S 3p": {"electrons_per_atom": 4.7, "centre_eV": -2.13, "lower_mark_eV": -5.4, "upper_mark_eV": -0.6}}, "shares_within_0.3_eV_of_the_valence_band_top_percent": {"S 3p": 67, "Tl 6s": 24, "Tl 6p": 4, "Si 3p": 1, "the rest": 3}, "shares_within_0.3_eV_of_the_conduction_band_bottom_percent": {"Tl 6p": 37, "S 3p": 20, "Si 3p": 8, "Tl 6s": 1, "the rest": 33}, "shares_of_the_highest_filled_state_percent": {"S 3p": 66, "Tl 6s": 27, "Tl 6p": 4, "the rest": 3}, "shares_of_the_lowest_empty_state_percent": {"Tl 6p": 37, "S 3p": 22, "Si 3p": 8, "the rest": 33}}, "structure": {"cell": {"a": 12.859, "b": 6.722, "c": 9.374, "beta": 124.88}, "sites": [["Rb", "4i", 0.2045, 0, 0.8216], ["Tl", "4i", 0.3998, 0, 0.6099], ["Si", "4i", 0.1134, 0, 0.1813], ["S", "4g", 0, 0.24, 0], ["S", "4i", 0.1102, 0, 0.4008], ["S", "4i", 0.2957, 0, 0.237]], "relaxed_in": "r²SCAN+rVV10", "starting_structure": "a calculated one from the Open Quantum Materials Database"}, "ground_state": {"method": "r²SCAN+rVV10", "program": "our DFT code", "energy_above_hull_meV_per_atom": 0, "magnetic_order": "none"}, "notes_on_the_results": {"notes": ["Part of Tl 6p lies far down, among the s bands, which pull its lower mark down to −12.6 eV, and can pull its centre too, which comes out at −3.61 eV, so neither is given as a value.", "Part of Si 3p lies far down, among the s bands, which pull its lower mark down to −12.8 eV, and can pull its centre too, which comes out at −6.68 eV, so neither is given as a value.", "The highest energy at which Rb 4p holds most of the states is −10.04 eV, and the next band begins 3.00 eV above that.", "The remaining notes are on the crystal's structure and ground state.", "The crystal's relaxation began in space group P-1 with 12 atoms in the primitive cell, and ended within 0.03 Å of the higher symmetry of space group C2/m."]}, "run_times": {"this_property": ["Our DFT code, r²SCAN+rVV10 single point with density of states (12 atoms, 80 k-points, 720-point k-mesh for the density of states): 80 s on 16 vCPUs (Intel Xeon)."]}}